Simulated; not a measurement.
{"property": "how strain changes a hop's barrier", "host": "4H-SiC", "formula": "SiC", "defect": "an interstitial Sn", "symbol": "Sn_i", "method": "Plane-wave PAW DFT, in a supercell of 160 sites with one k-point away from Γ, Gaussian smearing of 0.01 eV and no symmetry, at 0 K and without vibrations, dispersion or spin–orbit coupling. The starts are the lowest form and the highest saddle of the lowest path for long-range travel that a search with elastic bands had found in r²SCAN, without strain and with an older build. r²SCAN relaxed the atoms to 0.005 eV/Å without strain, and to 0.01 at each strain of the series. The saddle, to twice those forces, came from a minimum-mode search that tested its curvature and order once but not its ends, and was mostly followed by relaxations across that mode and our own Newton steps along it. HSE06 and PBEsol each moved the atoms again, without strain. Each method has its own lattice and elastic constants, and its cutoff's middle is 450 eV in r²SCAN, 390 eV in HSE06 and 390 eV in PBEsol. Each relaxed cell was searched for lower electronic states. A strained one starts from the unstrained structure and magnetic order, so another form may come lower under strain. Dipoles come from the stress less the perfect supercell's, averaged over the defect's own symmetry. Charged formation energies have Kumagai and Oba's correction, with r²SCAN's static permittivity and its slope in the strain. Their dipoles take the band edge's own slope, in place of the program's estimated offset. A barrier is a plain difference of energies.", "known_error": "This kind missed its check against measurements. The main methods missed five measured migration volumes, all small, by 93% of their mean size on average. Only one was in a host with a gap, germanium, where r²SCAN has the right sign but over twice the size. No saddle's anisotropy was checked. A migration volume can depend on the supercell's size, mostly in oxides and Ge. In r²SCAN a larger supercell changed 13 of 77 migration volumes by over 10% and 0.5 Å³, with a median of 19% among those. Ten of them were among the 32 in oxides, and two among the five in Ge.", "definitions": "Strain and stress are positive in tension. The conventional cell's a lies along x and its b in the plane of x and y, and tensors are listed as xx, yy, zz, yz, xz and xy. The elastic dipole is minus the formation energy's slope in the strain, with the atoms' chemical potentials fixed. The relaxation volume is that energy's slope in the pressure, where 1 Å³ is 6.24 meV/GPa. It's the crystal's change of volume at a fixed number of sites. An atom's listed neighbours are only its nearest, and may leave out bonds that are over about a tenth longer. A charged defect's values depend on where its electrons go, and have the Fermi level tied to the valence band's top unless they name the conduction band. Where a strain splits either edge, dipoles and slopes take its mean. The barrier is the saddle's energy over the lowest form's, which needn't lie beside it, and leaves out the defect's formation. The migration dipole is the saddle's less the mean over the lowest form's orientations, and a positive migration volume means that pressure raises the barrier. Under biaxial strain the crystal is a film on the named plane with a free face, and under uniaxial stress a bar along the named direction with free sides, both by linear elasticity. Slopes are for the printed orientation under each equivalent plane or direction. The series takes at each sign the one that lowers the energy most, as if the defect could turn, and does so for the form and the saddle separately, so it gives the easiest copy of this hop, which needn't be enough for long-range travel. The barrier's slopes hold only while a strain splits the lowest form's orientations by less than kT.", "notes": ["In its lowest form the added Sn has taken a site of Si, and the atom between the sites is the Si that it ousted.", "Another form lay within 0.15 eV of the lowest, and could fall below it under strain.", "Another path's top lay within 0.15 eV of this saddle, and could come lower under strain.", "This charge needn't be the stable one at a given Fermi level.", "The series changes the barrier by more than the margin at which the search met another saddle on this path. No such rival was strained, so at the larger strains this needn't be the barrier to travel.", "Without strain, one such path runs only within one plane, or any equivalent one, and the search found none as low that spreads further."], "host_crystal": {"space_group": "P6_3mc", "a_b_c_Å": {"r²SCAN": [3.078, 3.078, 10.077], "HSE06": [3.073, 3.073, 10.056], "PBEsol": [3.078, 3.078, 10.075]}, "volume_per_atom_Å3": {"r²SCAN": 10.33, "HSE06": 10.28, "PBEsol": 10.33}, "bulk_modulus_GPa": {"r²SCAN": 227, "HSE06": 233, "PBEsol": 222}, "elastic_constants_in_r²SCAN_GPa": {"C11": 524, "C12": 108, "C13": 51, "C33": 573, "C44": 172, "C66": 208}, "band_gap_eV": {"r²SCAN": 2.61, "HSE06": 3.15, "PBEsol": 2.12}, "gap_under_pressure_meV_per_GPa": {"r²SCAN": 2.2, "HSE06": 2.4, "PBEsol": 1.1}}, "lowest_form": {"charge": 2, "net_spin_μB": 0, "structure_in_r²SCAN": {"point_group_within_0.1_Å": "m", "in_words": "One Sn has 2 C at 2.02 Å, 2 C at 2.22 to 2.23 Å and 1 Si at 2.49 Å, and lies 0.30 Å from a site of Si, which in the perfect crystal has 4 neighbours at a mean 1.89 Å. One Si lies between the sites, with 3 C at 1.84 to 1.90 Å, 5 Si at 2.29 to 2.37 Å and 1 Sn at 2.49 Å.", "nearest_atoms_Å": ["Sn 0.89 -0.51 0.70", "Si -0.89 0.51 -0.70", "C -2.40 1.38 -0.08", "C -1.01 -1.30 -0.15", "C 0.62 1.51 -0.15", "C 2.46 -1.41 -0.21", "C 0.68 -0.39 2.71", "Si -2.42 1.40 -2.15", "Si -0.88 -1.30 -2.14", "Si 0.69 1.41 -2.14", "Si -2.58 -0.48 0.64", "Si -0.86 2.46 0.65"]}, "Bader_charges_and_volumes_in_r²SCAN": "Sn +1.59 e and 13.1 Å³; Si +1.67 e and 6.6 Å³; the perfect host's C -2.89 e and 16.4 Å³; the perfect host's Si +2.89 e and 4.2 Å³", "elastic_dipole_eV": {"r²SCAN": [30.2, 27.0, 32.8, 0.3, -0.6, -2.7], "HSE06": [30.0, 26.8, 32.4, 0.3, -0.5, -2.7], "PBEsol": [29.8, 26.8, 30.1, 0.3, -0.5, -2.6]}, "relaxation_volume_Å3": {"r²SCAN": 21.2, "HSE06": 20.5, "PBEsol": 20.9}, "relaxation_volume_with_the_Fermi_level_at_the_conduction_band_Å3": {"r²SCAN": 21.9, "HSE06": 21.2, "PBEsol": 21.2}}, "saddle": {"charge": 2, "net_spin_μB": 0, "structure_in_r²SCAN": {"point_group_within_0.1_Å": "m", "in_words": "One Sn lies between the sites, with 1 C at 1.90 Å, 2 Si at 2.39 to 2.49 Å and 2 Si at 2.65 Å. One Si lies between the sites, with 1 C at 1.79 Å, 2 C at 2.00 Å, 1 Sn at 2.39 Å and 1 Si at 2.44 Å. One Si lies between the sites, with 3 C at 1.80 to 1.89 Å, 1 C at 2.07 Å and 1 Sn at 2.49 Å. A site of Si, which in the perfect crystal has 4 neighbours at a mean 1.89 Å, is empty, with 3 C at 2.01 to 2.03 Å and 1 C at 2.34 Å from its middle. A site of Si, which in the perfect crystal has 4 neighbours at a mean 1.89 Å, is empty, with 3 C at 1.94 to 2.02 Å and 1 C at 2.25 Å from its middle. In all, the count of empty sites is 2, and that of guests and atoms off their own sites 4.", "nearest_atoms_Å": ["Si 0.80 -0.46 -2.29", "Si -1.63 0.93 1.67", "C 1.18 -0.68 0.86", "Sn -0.23 0.14 -0.10", "C -0.85 0.49 3.22", "C 2.34 -1.35 -2.05", "C 0.70 1.41 -2.01", "C -0.87 -1.31 -2.01", "C -2.51 -0.45 0.52", "C -0.85 2.37 0.52", "C 0.72 -0.42 -4.36", "Si -2.41 3.19 1.18", "Si -2.49 -0.40 -1.40", "Si -0.89 2.35 -1.40"]}, "Bader_charges_and_volumes_in_r²SCAN": "Sn +1.20 e and 13.6 Å³; Si +1.99 e and 6.8 Å³; Si +2.82 e and 4.2 Å³", "elastic_dipole_eV": {"r²SCAN": [43.2, 31.8, 24.8, -0.8, 1.4, -9.9], "HSE06": [44.1, 31.8, 22.5, -0.9, 1.5, -10.6], "PBEsol": [41.1, 30.9, 24.4, -1.1, 1.8, -8.8]}, "relaxation_volume_Å3": {"r²SCAN": 23.4, "HSE06": 22.6, "PBEsol": 23.2}, "relaxation_volume_with_the_Fermi_level_at_the_conduction_band_Å3": {"r²SCAN": 24.2, "HSE06": 23.3, "PBEsol": 23.6}}, "hop": {"largest_moves_between_its_ends": "Si by (1.1, -0.7, -1.1) Å, Sn by (0.8, -0.5, -1.3) Å and Si by (0.1, 0.0, -1.1) Å", "barrier_eV": {"r²SCAN": 3.64, "HSE06": 3.78, "PBEsol": 3.29}, "migration_dipole_eV": {"r²SCAN": [14.7, 3.3, -8.0, -0.8, 1.4, -9.9], "HSE06": [15.8, 3.5, -9.8, -0.9, 1.5, -10.6], "PBEsol": [12.9, 2.7, -5.6, -1.1, 1.8, -8.8]}, "migration_volume_Å3": {"r²SCAN": 2.3, "HSE06": 2.1, "PBEsol": 2.4}, "slopes_of_the_barrier": {"meV_per_%_of_biaxial_strain": {"(0 0 1)": {"r²SCAN": -194, "HSE06": -213, "PBEsol": -168}}, "meV_per_%_of_strain_under_uniaxial_stress": {"[1 0 0], [0 1 0]": {"r²SCAN": -146, "HSE06": -158, "PBEsol": -128}, "[1 1 0]": {"r²SCAN": 59, "HSE06": 64, "PBEsol": 59}}}, "classical_rates_with_an_assumed_prefactor_of_1e13_per_s": {"at_400_°C": {"log10_of_hops_per_s": {"r²SCAN": -14.3, "HSE06": -15.3, "PBEsol": -11.6}, "factor_at_1_GPa_of_pressure": {"r²SCAN": 0.78, "HSE06": 0.8, "PBEsol": 0.77}, "range_of_the_methods_in_decades": 3.6}, "at_1000_°C": {"log10_of_hops_per_s": {"r²SCAN": -1.4, "HSE06": -1.9, "PBEsol": 0.0}, "factor_at_1_GPa_of_pressure": {"r²SCAN": 0.88, "HSE06": 0.89, "PBEsol": 0.87}, "range_of_the_methods_in_decades": 1.9}}}, "agreement_of_the_methods": "Each of the defect's volumes and slopes has 3 methods. Of the 8 that aren't close to zero, they agree on every sign, and their range is a median 6% of the largest size.", "series_in_r²SCAN": {"hydrostatic_pressure": {"volume_change_%": [-1.5, 0.0, 1.5], "pressure_GPa": [3.51, 0.0, -3.3], "lowest_form": {"mean_distance_from_Sn_to_its_4_nearest_C_Å": [2.112, 2.121, 2.13]}, "saddle": {"mean_distance_from_Sn_to_its_1_nearest_C_Å": [1.889, 1.895, 1.901]}, "barrier_eV": [3.69, 3.641, 3.592]}, "biaxial_strain_on_(0 0 1)": {"strain_%": [-2.0, -1.0, 0.0, 1.0, 2.0], "stress_GPa": [-13.58, -6.51, 0.0, 5.98, 11.45], "volume_change_per_unit_strain": 1.82, "lowest_form": {"mean_distance_from_Sn_to_its_4_nearest_C_Å": [2.101, 2.111, 2.121, 2.131, 2.142]}, "saddle": {"mean_distance_from_Sn_to_its_1_nearest_C_Å": [1.883, 1.89, 1.895, 1.902, 1.912]}, "barrier_eV": [3.974, 3.819, 3.641, 3.439, 3.229]}, "uniaxial_stress_along_[1 0 0]_unless_another_is_named": {"strain_%": [-1.0, 0.0, 1.0], "stress_GPa": [-5.12, 0.0, 4.86], "volume_change_per_unit_strain": 0.73, "lowest_form": {"direction": ["[1 1 0]", null, "[1 0 0]"], "mean_distance_from_Sn_to_its_4_nearest_C_Å": [2.118, 2.121, 2.125]}, "saddle": {"direction": ["[1 1 0]", null, "[1 0 0]"], "mean_distance_from_Sn_to_its_1_nearest_C_Å": [1.891, 1.895, 1.897]}, "barrier_eV": [3.619, 3.641, 3.502]}}, "run_times": ["r²SCAN relaxation and search for lower states of the perfect supercell, in the DFT code (160 atoms): 68 s on 8 vCPUs (AMD EPYC).", "r²SCAN relaxation and search for lower states, in the DFT code (161 atoms): 82 s on 8 vCPUs (AMD EPYC).", "r²SCAN relaxations and searches for lower states under strain of the perfect supercell, in the DFT code, 4 runs (160 atoms): 89 to 167 s each on 8 vCPUs (AMD EPYC).", "r²SCAN relaxations and searches for lower states under strain, in the DFT code (161 atoms): 490 s on 8 vCPUs (AMD EPYC).", "r²SCAN saddle search and search for lower states, in the DFT code (161 atoms): 549 s on 8 vCPUs (AMD EPYC).", "r²SCAN saddle searches and searches for lower states under strain, in the DFT code (161 atoms): 1,895 s on 8 vCPUs (AMD EPYC).", "HSE06 relaxation and search for lower states of the perfect supercell, in the DFT code (160 atoms): 23 s on one H100.", "HSE06 relaxation and search for lower states, in the DFT code (161 atoms): 23 s on one H200.", "HSE06 saddle search and search for lower states, in the DFT code (161 atoms): 60 s on one H200.", "PBEsol relaxation and search for lower states of the perfect supercell, in the DFT code (160 atoms): 33 s on 8 vCPUs (AMD EPYC).", "PBEsol relaxation and search for lower states, in the DFT code (161 atoms): 56 s on 8 vCPUs (AMD EPYC).", "PBEsol saddle search and search for lower states, in the DFT code (161 atoms): 63 s on 8 vCPUs (AMD EPYC)."]}